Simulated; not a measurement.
{"material": "amorphous Sr₀.₆Ti₀.₄O₁.₀₂N₀.₂₅ on 4H-SiC", "family": "amorphous insulators on GaN and silicon carbide", "design": {"channel": "4H-SiC", "host": "Sr", "guest": "Ti", "share": 0.4, "nitrogen": 0.2}, "what": "one periodic stack of amorphous Sr₀.₆Ti₀.₄O₁.₀₂N₀.₂₅ and 4H-SiC(0001), with two interfaces", "formula": "Sr27Ti18C120H24N14O54Si120", "method": "Quenched from the melt with the learned potential PET-MAD, and partly relaxed in r²SCAN with the channel's inner planes held. The barriers use this stack's line-up, HSE06 edges for the channel, and dielectric-dependent PBE0 edges for the vibrating glass. The channel is two mirrored halves, whose backs are capped with hydrogen and face each other across a gap.", "check_against_measurements": {"summary": "Barriers for holes were compared with 18 photoemission values from three groups, mostly of simple oxides on GaN. A change of insulator within one group's values was 0.63 eV off, against 1.03 eV for predicting no change, but among the metal oxides alone it was hardly better than predicting no change. Barriers for electrons failed the same check (1.6 eV off, no better than no change), and oxynitrides, the interface's own dipole and the other properties are unchecked.", "properties": {"barrier for holes": {"bar": "missed, with an error in a change of 0.63 eV, where 0.5 was allowed and predicting no change gives 1.03", "least_change_taken_as_resolved": "0.65 eV"}}, "failed": {"barrier for electrons": "an error in a change of 1.63 eV, against a bar of 0.50 and 1.60 for predicting no change"}}, "known_limit": "Against 12 measured cases on GaN and SiC, ten of this method's conduction edges were within about 0.8 eV, as often high as low. MgO's was about 3 eV too low, and that of an oxide of Al and Ti 1.5 eV too high. So a change in the barrier for electrons between insulators was no better than predicting none.", "caveats": ["By our own rule, a cell is partly crystallised if its cations' strongest Bragg peak is over half a perfect crystal's. Glassy ones have 0.15 to 0.4 of it, and some lie between.", "The hybrid's gaps of these glasses can miss those of real films by about 2 eV either way. Silica's is 9.9 eV against a measured 8.9 (Afanas'ev and Stesmans, 2000), and MgO's barriers on GaN are 2.3 eV for holes and 0.1 for electrons, against a measured 1.2 and 2.8 (Supardan and colleagues, 2019)."], "quench_ps": 13.8, "partly_crystallised": false, "strongest_bragg_peak_of_the_cations": 0.166, "barriers_ev": {"electrons": 0.715, "holes": 0.876}, "r2scan_gap_at_one_k_point_ev": 1.361, "largest_force_left_ev_angstrom": 0.054, "structure_from_learned_potential": {"lattice_angstrom": [[9.228, 5.328, 0.0], [-9.228, 5.328, 0.0], [0.0, 0.0, 49.49]], "sites_fractional": [["Si", 0.004, 0.5, 0.555], ["Si", 0.1646, 0.8386, 0.5561], ["Si", 0.0042, 0.004, 0.5541], ["Si", 0.1714, 0.3387, 0.5524], ["Si", 0.3332, 0.6717, 0.5566], ["Si", 0.335, 0.1681, 0.5431], ["Si", 0.4997, 0.4922, 0.559], ["Si", 0.6646, 0.8357, 0.5568], ["Si", 0.4963, 0.0105, 0.5552], ["Si", 0.6683, 0.3343, 0.5473], ["Si", 0.8349, 0.6728, 0.5564], ["Si", 0.8363, 0.1723, 0.5527], ["C", 0.1656, 0.6701, 0.5426], ["C", 0.3297, 0.9987, 0.5398], ["C", 0.1691, 0.1714, 0.5398], ["C", 0.3388, 0.5049, 0.5426], ["C", 0.4997, 0.8405, 0.5431], ["C", 0.503, 0.3355, 0.5396], ["C", 0.6644, 0.6658, 0.5437], ["C", 0.8343, 0.0021, 0.5421], ["C", 0.6671, 0.1677, 0.54], ["C", 0.8359, 0.5033, 0.5428], ["C", 0.9995, 0.8353, 0.5414], ["C", 0.0038, 0.337, 0.5402], ["Si", 0.1665, 0.6671, 0.5039], ["Si", 0.3321, 0.9976, 0.5018], ["Si", 0.1657, 0.1671, 0.5015], ["Si", 0.3354, 0.5025, 0.504], ["Si", 0.5, 0.8342, 0.5042], ["Si", 0.5011, 0.3352, 0.5012], ["Si", 0.6656, 0.6671, 0.5046], ["Si", 0.8328, 0.999, 0.5036], ["Si", 0.6666, 0.1658, 0.502], ["Si", 0.8347, 0.5014, 0.5029], ["Si", 0.999, 0.833, 0.5035], ["Si", 0.0013, 0.3348, 0.5026], ["C", 0.1667, 0.5, 0.4903], ["C", 0.3333, 0.8333, 0.4903], ["C", 0.1667, 1.0, 0.4903], ["C", 0.3333, 0.3333, 0.4903], ["C", 0.5, 0.6667, 0.4903], ["C", 0.5, 0.1667, 0.4903], ["C", 0.6667, 0.5, 0.4903], ["C", 0.8333, 0.8333, 0.4903], ["C", 0.6667, 1.0, 0.4903], ["C", 0.8333, 0.3333, 0.4903], ["C", 0.0, 0.6667, 0.4903], ["C", 0.0, 0.1667, 0.4903], ["Si", 0.1667, 0.5, 0.452], ["Si", 0.3333, 0.8333, 0.452], ["Si", 0.1667, 1.0, 0.452], ["Si", 0.3333, 0.3333, 0.452], ["Si", 0.5, 0.6667, 0.452], ["Si", 0.5, 0.1667, 0.452], ["Si", 0.6667, 0.5, 0.452], ["Si", 0.8333, 0.8333, 0.452], ["Si", 0.6667, 1.0, 0.452], ["Si", 0.8333, 0.3333, 0.452], ["Si", 0.0, 0.6667, 0.452], ["Si", 0.0, 0.1667, 0.452], ["C", 0.1667, 0.6667, 0.4392], ["C", 0.3333, 0.0, 0.4392], ["C", 0.1667, 0.1667, 0.4392], ["C", 0.3333, 0.5, 0.4392], ["C", 0.5, 0.8333, 0.4392], ["C", 0.5, 0.3333, 0.4392], ["C", 0.6667, 0.6667, 0.4392], ["C", 0.8333, 0.0, 0.4392], ["C", 0.6667, 0.1667, 0.4392], ["C", 0.8333, 0.5, 0.4392], ["C", 0.0, 0.8333, 0.4392], ["C", 0.0, 0.3333, 0.4392], ["Si", 0.1667, 0.6667, 0.4011], ["Si", 0.3333, 0.0, 0.4011], ["Si", 0.1667, 0.1667, 0.4011], ["Si", 0.3333, 0.5, 0.4011], ["Si", 0.5, 0.8333, 0.4011], ["Si", 0.5, 0.3333, 0.4011], ["Si", 0.6667, 0.6667, 0.4011], ["Si", 0.8333, 0.0, 0.4011], ["Si", 0.6667, 0.1667, 0.4011], ["Si", 0.8333, 0.5, 0.4011], ["Si", 0.0, 0.8333, 0.4011], ["Si", 0.0, 0.3333, 0.4011], ["C", 1.0, 0.5, 0.3885], ["C", 0.1667, 0.8333, 0.3885], ["C", 0.0, 0.0, 0.3885], ["C", 0.1667, 0.3333, 0.3885], ["C", 0.3333, 0.6667, 0.3885], ["C", 0.3333, 0.1667, 0.3885], ["C", 0.5, 0.5, 0.3885], ["C", 0.6667, 0.8333, 0.3885], ["C", 0.5, 1.0, 0.3885], ["C", 0.6667, 0.3333, 0.3885], ["C", 0.8333, 0.6667, 0.3885], ["C", 0.8333, 0.1667, 0.3885], ["Si", 1.0, 0.5, 0.3502], ["Si", 0.1667, 0.8333, 0.3502], ["Si", 0.0, 0.0, 0.3502], ["Si", 0.1667, 0.3333, 0.3502], ["Si", 0.3333, 0.6667, 0.3502], ["Si", 0.3333, 0.1667, 0.3502], ["Si", 0.5, 0.5, 0.3502], ["Si", 0.6667, 0.8333, 0.3502], ["Si", 0.5, 1.0, 0.3502], ["Si", 0.6667, 0.3333, 0.3502], ["Si", 0.8333, 0.6667, 0.3502], ["Si", 0.8333, 0.1667, 0.3502], ["C", 0.1667, 0.6667, 0.3375], ["C", 0.3333, 0.0, 0.3375], ["C", 0.1667, 0.1667, 0.3375], ["C", 0.3333, 0.5, 0.3375], ["C", 0.5, 0.8333, 0.3375], ["C", 0.5, 0.3333, 0.3375], ["C", 0.6667, 0.6667, 0.3375], ["C", 0.8333, 0.0, 0.3375], ["C", 0.6667, 0.1667, 0.3375], ["C", 0.8333, 0.5, 0.3375], ["C", 0.0, 0.8333, 0.3375], ["C", 0.0, 0.3333, 0.3375], ["H", 0.1667, 0.6667, 0.3159], ["H", 0.3333, 0.0, 0.3159], ["H", 0.1667, 0.1667, 0.3159], ["H", 0.3333, 0.5, 0.3159], ["H", 0.5, 0.8333, 0.3159], ["H", 0.5, 0.3333, 0.3159], ["H", 0.6667, 0.6667, 0.3159], ["H", 0.8333, 0.0, 0.3159], ["H", 0.6667, 0.1667, 0.3159], ["H", 0.8333, 0.5, 0.3159], ["H", 0.0, 0.8333, 0.3159], ["H", 0.0, 0.3333, 0.3159], ["Si", 0.0041, 0.4992, 0.9981], ["Si", 0.164, 0.8326, 0.0005], ["Si", 0.9993, 0.0056, 0.9986], ["Si", 0.1677, 0.3323, 0.0096], ["Si", 0.3323, 0.6642, 0.0008], ["Si", 0.337, 0.1692, 0.9993], ["Si", 0.5008, 0.496, 0.9992], ["Si", 0.6626, 0.8297, 0.9991], ["Si", 0.495, 0.9948, 0.0013], ["Si", 0.6637, 0.3297, 0.9977], ["Si", 0.831, 0.6689, 0.9982], ["Si", 0.8294, 0.1626, 0.9976], ["C", 0.1662, 0.666, 0.0127], ["C", 0.3304, 0.9995, 0.0129], ["C", 0.1687, 0.1654, 0.0136], ["C", 0.3357, 0.5006, 0.0132], ["C", 0.498, 0.83, 0.0133], ["C", 0.5014, 0.3327, 0.0129], ["C", 0.665, 0.6647, 0.0123], ["C", 0.8303, 0.9986, 0.0119], ["C", 0.6647, 0.164, 0.0118], ["C", 0.8346, 0.5002, 0.0104], ["C", 0.9981, 0.8352, 0.0115], ["C", 0.9977, 0.3302, 0.0125], ["Si", 0.1662, 0.6669, 0.0508], ["Si", 0.3331, 0.0003, 0.0509], ["Si", 0.167, 0.1654, 0.0518], ["Si", 0.335, 0.5011, 0.0519], ["Si", 0.5001, 0.8331, 0.0511], ["Si", 0.5011, 0.3333, 0.0506], ["Si", 0.667, 0.6662, 0.0504], ["Si", 0.8322, 0.9994, 0.0502], ["Si", 0.6664, 0.1662, 0.0503], ["Si", 0.8334, 0.5005, 0.0497], ["Si", 0.9989, 0.8333, 0.0503], ["Si", 0.9982, 0.3326, 0.0514], ["C", 0.1667, 0.5, 0.0635], ["C", 0.3333, 0.8333, 0.0635], ["C", 0.1667, 1.0, 0.0635], ["C", 0.3333, 0.3333, 0.0635], ["C", 0.5, 0.6667, 0.0635], ["C", 0.5, 0.1667, 0.0635], ["C", 0.6667, 0.5, 0.0635], ["C", 0.8333, 0.8333, 0.0635], ["C", 0.6667, 1.0, 0.0635], ["C", 0.8333, 0.3333, 0.0635], ["C", 0.0, 0.6667, 0.0635], ["C", 0.0, 0.1667, 0.0635], ["Si", 0.1667, 0.5, 0.1018], ["Si", 0.3333, 0.8333, 0.1018], ["Si", 0.1667, 1.0, 0.1018], ["Si", 0.3333, 0.3333, 0.1018], ["Si", 0.5, 0.6667, 0.1018], ["Si", 0.5, 0.1667, 0.1018], ["Si", 0.6667, 0.5, 0.1018], ["Si", 0.8333, 0.8333, 0.1018], ["Si", 0.6667, 1.0, 0.1018], ["Si", 0.8333, 0.3333, 0.1018], ["Si", 0.0, 0.6667, 0.1018], ["Si", 0.0, 0.1667, 0.1018], ["C", 0.1667, 0.6667, 0.1145], ["C", 0.3333, 0.0, 0.1145], ["C", 0.1667, 0.1667, 0.1145], ["C", 0.3333, 0.5, 0.1145], ["C", 0.5, 0.8333, 0.1145], ["C", 0.5, 0.3333, 0.1145], ["C", 0.6667, 0.6667, 0.1145], ["C", 0.8333, 0.0, 0.1145], ["C", 0.6667, 0.1667, 0.1145], ["C", 0.8333, 0.5, 0.1145], ["C", 0.0, 0.8333, 0.1145], ["C", 0.0, 0.3333, 0.1145], ["Si", 0.1667, 0.6667, 0.1526], ["Si", 0.3333, 0.0, 0.1526], ["Si", 0.1667, 0.1667, 0.1526], ["Si", 0.3333, 0.5, 0.1526], ["Si", 0.5, 0.8333, 0.1526], ["Si", 0.5, 0.3333, 0.1526], ["Si", 0.6667, 0.6667, 0.1526], ["Si", 0.8333, 0.0, 0.1526], ["Si", 0.6667, 0.1667, 0.1526], ["Si", 0.8333, 0.5, 0.1526], ["Si", 0.0, 0.8333, 0.1526], ["Si", 0.0, 0.3333, 0.1526], ["C", 1.0, 0.5, 0.1652], ["C", 0.1667, 0.8333, 0.1652], ["C", 0.0, 0.0, 0.1652], ["C", 0.1667, 0.3333, 0.1652], ["C", 0.3333, 0.6667, 0.1652], ["C", 0.3333, 0.1667, 0.1652], ["C", 0.5, 0.5, 0.1652], ["C", 0.6667, 0.8333, 0.1652], ["C", 0.5, 1.0, 0.1652], ["C", 0.6667, 0.3333, 0.1652], ["C", 0.8333, 0.6667, 0.1652], ["C", 0.8333, 0.1667, 0.1652], ["Si", 1.0, 0.5, 0.2035], ["Si", 0.1667, 0.8333, 0.2035], ["Si", 0.0, 0.0, 0.2035], ["Si", 0.1667, 0.3333, 0.2035], ["Si", 0.3333, 0.6667, 0.2035], ["Si", 0.3333, 0.1667, 0.2035], ["Si", 0.5, 0.5, 0.2035], ["Si", 0.6667, 0.8333, 0.2035], ["Si", 0.5, 1.0, 0.2035], ["Si", 0.6667, 0.3333, 0.2035], ["Si", 0.8333, 0.6667, 0.2035], ["Si", 0.8333, 0.1667, 0.2035], ["C", 0.1667, 0.6667, 0.2162], ["C", 0.3333, 0.0, 0.2162], ["C", 0.1667, 0.1667, 0.2162], ["C", 0.3333, 0.5, 0.2162], ["C", 0.5, 0.8333, 0.2162], ["C", 0.5, 0.3333, 0.2162], ["C", 0.6667, 0.6667, 0.2162], ["C", 0.8333, 0.0, 0.2162], ["C", 0.6667, 0.1667, 0.2162], ["C", 0.8333, 0.5, 0.2162], ["C", 0.0, 0.8333, 0.2162], ["C", 0.0, 0.3333, 0.2162], ["H", 0.1667, 0.6667, 0.2379], ["H", 0.3333, 0.0, 0.2379], ["H", 0.1667, 0.1667, 0.2379], ["H", 0.3333, 0.5, 0.2379], ["H", 0.5, 0.8333, 0.2379], ["H", 0.5, 0.3333, 0.2379], ["H", 0.6667, 0.6667, 0.2379], ["H", 0.8333, 0.0, 0.2379], ["H", 0.6667, 0.1667, 0.2379], ["H", 0.8333, 0.5, 0.2379], ["H", 0.0, 0.8333, 0.2379], ["H", 0.0, 0.3333, 0.2379], ["N", 0.7988, 0.7073, 0.7954], ["Ti", 0.6614, 0.5226, 0.7661], ["O", 0.9293, 0.5312, 0.6516], ["O", 0.0344, 0.4395, 0.8076], ["Ti", 0.5359, 0.195, 0.8778], ["O", 0.7001, 0.1915, 0.8018], ["Sr", 0.0914, 0.7003, 0.8015], ["O", 0.0657, 0.9895, 0.7788], ["O", 0.0054, 0.4835, 0.5884], ["O", 0.9513, 0.024, 0.8313], ["O", 0.5157, 0.2207, 0.9148], ["O", 0.8475, 0.6747, 0.589], ["Sr", 0.4163, 0.4333, 0.8812], ["O", 0.285, 0.6671, 0.6595], ["O", 0.6892, 0.2624, 0.6433], ["Sr", 0.556, 0.5107, 0.6975], ["Ti", 0.3542, 0.9193, 0.7562], ["O", 0.9578, 0.293, 0.6813], ["Sr", 0.2397, 0.1331, 0.8235], ["Sr", 0.0614, 0.7752, 0.7099], ["O", 0.4899, 0.057, 0.5859], ["O", 0.6756, 0.6582, 0.653], ["O", 0.73, 0.4041, 0.6954], ["Sr", 0.0543, 0.9114, 0.932], ["O", 0.8285, 0.6833, 0.9646], ["Sr", 0.8695, 0.8759, 0.6168], ["O", 0.1627, 0.3224, 0.5856], ["Ti", 0.874, 0.8253, 0.8269], ["Sr", 0.2794, 0.1455, 0.6059], ["N", 0.3074, 0.6926, 0.8282], ["N", 0.7884, 0.8319, 0.9149], ["O", 0.1687, 0.8286, 0.9668], ["N", 0.6226, 0.3302, 0.7481], ["Sr", 0.8207, 0.3643, 0.8403], ["O", 0.454, 0.8164, 0.7484], ["Sr", 0.1832, 0.7459, 0.8763], ["O", 0.3538, 0.8419, 0.9173], ["O", 0.4712, 0.968, 0.9683], ["Ti", 0.8918, 0.8341, 0.7665], ["N", 0.5709, 0.3956, 0.7967], ["O", 0.1718, 0.7593, 0.7558], ["N", 0.1195, 0.3921, 0.6385], ["Sr", 0.651, 0.0506, 0.6172], ["O", 0.4255, 0.2481, 0.6935], ["Sr", 0.2467, 0.5399, 0.743], ["O", 0.1128, 0.0459, 0.7093], ["Ti", 0.1807, 0.4976, 0.834], ["O", 0.0729, 0.4875, 0.8635], ["Ti", 0.8214, 0.3629, 0.6683], ["Ti", 0.1704, 0.5046, 0.6779], ["Sr", 0.4915, 0.9735, 0.8276], ["O", 0.1032, 0.5706, 0.7066], ["O", 0.8372, 0.1734, 0.9651], ["O", 0.2905, 0.3976, 0.8362], ["Ti", 0.2461, 0.0952, 0.6824], ["O", 0.0176, 0.0392, 0.967], ["O", 0.9965, 0.6932, 0.9073], ["Sr", 0.791, 0.6413, 0.8819], ["O", 0.8471, 0.6683, 0.7437], ["O", 0.3384, 0.1787, 0.9669], ["Sr", 0.2501, 0.1693, 0.7483], ["O", 0.3257, 0.6733, 0.589], ["O", 0.673, 0.1356, 0.7101], ["O", 0.7083, 0.7577, 0.8477], ["N", 0.666, 0.1301, 0.8731], ["O", 0.2388, 0.9332, 0.6715], ["Sr", 0.4396, 0.8768, 0.6894], ["Sr", 0.6351, 0.0962, 0.9335], ["O", 0.3714, 0.0725, 0.8566], ["Ti", 0.5705, 0.2321, 0.7835], ["O", 0.0207, 0.4888, 0.966], ["O", 0.6227, 0.3847, 0.865], ["O", 0.9932, 0.7687, 0.8426], ["Ti", 0.5555, 0.2075, 0.7163], ["O", 0.1853, 0.1619, 0.6524], ["Sr", 0.9188, 0.1652, 0.7891], ["O", 0.0361, 0.0257, 0.5858], ["Sr", 0.096, 0.2921, 0.9486], ["O", 0.2927, 0.4691, 0.6967], ["Sr", 0.4463, 0.6188, 0.6224], ["N", 0.7801, 0.9184, 0.7582], ["O", 0.1788, 0.8655, 0.5882], ["Sr", 0.1461, 0.6865, 0.6213], ["N", 0.3893, 0.0505, 0.7866], ["Ti", 0.0299, 0.2036, 0.6549], ["O", 0.0353, 0.2894, 0.7482], ["O", 0.6539, 0.3198, 0.9652], ["Sr", 0.7974, 0.9861, 0.8737], ["Sr", 0.8857, 0.3987, 0.7328], ["O", 0.6493, 0.8182, 0.9664], ["O", 0.6661, 0.8427, 0.5898], ["Sr", 0.8487, 0.4969, 0.9371], ["Ti", 0.4469, 0.3262, 0.9389], ["O", 0.8876, 0.9868, 0.6688], ["Ti", 0.3186, 0.8081, 0.9512], ["N", 0.295, 0.3046, 0.9208], ["N", 0.4926, 0.442, 0.5916], ["Ti", 0.6866, 0.7043, 0.9406], ["O", 0.609, 0.5273, 0.9197], ["N", 0.5277, 0.5786, 0.7549], ["O", 0.8369, 0.1994, 0.5848], ["N", 0.3767, 0.0301, 0.7264], ["Sr", 0.8849, 0.0819, 0.7155], ["Sr", 0.7096, 0.4811, 0.6196], ["Ti", 0.7039, 0.8268, 0.6699], ["O", 0.5853, 0.8681, 0.6511], ["O", 0.9223, 0.1385, 0.6252], ["O", 0.4917, 0.4891, 0.9668], ["Ti", 0.6053, 0.7788, 0.7425], ["Sr", 0.5152, 0.5959, 0.8135], ["O", 0.3295, 0.659, 0.9675], ["Ti", 0.021, 0.3248, 0.6056], ["N", 0.635, 0.7914, 0.7051]]}, "structure_after_r2scan": {"lattice_angstrom": [[9.228, 5.328, 0.0], [-9.228, 5.328, 0.0], [0.0, 0.0, 49.49]], "sites_fractional": [["Si", 0.0032, 0.4981, 0.5552], ["Si", 0.1644, 0.8374, 0.5561], ["Si", 0.0031, 0.0019, 0.554], ["Si", 0.1703, 0.3367, 0.5524], ["Si", 0.333, 0.6697, 0.5565], ["Si", 0.3351, 0.1668, 0.5439], ["Si", 0.4998, 0.4901, 0.5584], ["Si", 0.6646, 0.8339, 0.5566], ["Si", 0.4969, 0.0079, 0.555], ["Si", 0.6666, 0.3325, 0.5474], ["Si", 0.8345, 0.6708, 0.5562], ["Si", 0.8354, 0.1707, 0.5528], ["C", 0.1655, 0.6686, 0.5426], ["C", 0.3302, 0.998, 0.5399], ["C", 0.1687, 0.1695, 0.5398], ["C", 0.3379, 0.503, 0.5426], ["C", 0.4995, 0.8381, 0.543], ["C", 0.5017, 0.3338, 0.5392], ["C", 0.6645, 0.6646, 0.5434], ["C", 0.8336, 0.0009, 0.542], ["C", 0.6669, 0.1667, 0.54], ["C", 0.8353, 0.5017, 0.5427], ["C", 0.9991, 0.8338, 0.5414], ["C", 0.0029, 0.3353, 0.5402], ["Si", 0.1662, 0.6667, 0.5041], ["Si", 0.3321, 0.9977, 0.5019], ["Si", 0.166, 0.1667, 0.5016], ["Si", 0.3353, 0.5022, 0.5041], ["Si", 0.4999, 0.8339, 0.5043], ["Si", 0.5007, 0.3345, 0.501], ["Si", 0.6656, 0.6668, 0.5046], ["Si", 0.8328, 0.9989, 0.5037], ["Si", 0.6667, 0.1658, 0.5021], ["Si", 0.8344, 0.5008, 0.5029], ["Si", 0.9988, 0.8327, 0.5036], ["Si", 0.0013, 0.3346, 0.5027], ["C", 0.1667, 0.5, 0.4903], ["C", 0.3333, 0.8333, 0.4903], ["C", 0.1667, 1.0, 0.4903], ["C", 0.3333, 0.3333, 0.4903], ["C", 0.5, 0.6667, 0.4903], ["C", 0.5, 0.1667, 0.4903], ["C", 0.6667, 0.5, 0.4903], ["C", 0.8333, 0.8333, 0.4903], ["C", 0.6667, 1.0, 0.4903], ["C", 0.8333, 0.3333, 0.4903], ["C", 0.0, 0.6667, 0.4903], ["C", 0.0, 0.1667, 0.4903], ["Si", 0.1667, 0.5, 0.452], ["Si", 0.3333, 0.8333, 0.452], ["Si", 0.1667, 1.0, 0.452], ["Si", 0.3333, 0.3333, 0.452], ["Si", 0.5, 0.6667, 0.452], ["Si", 0.5, 0.1667, 0.452], ["Si", 0.6667, 0.5, 0.452], ["Si", 0.8333, 0.8333, 0.452], ["Si", 0.6667, 1.0, 0.452], ["Si", 0.8333, 0.3333, 0.452], ["Si", 0.0, 0.6667, 0.452], ["Si", 0.0, 0.1667, 0.452], ["C", 0.1667, 0.6667, 0.4392], ["C", 0.3333, 0.0, 0.4392], ["C", 0.1667, 0.1667, 0.4392], ["C", 0.3333, 0.5, 0.4392], ["C", 0.5, 0.8333, 0.4392], ["C", 0.5, 0.3333, 0.4392], ["C", 0.6667, 0.6667, 0.4392], ["C", 0.8333, 0.0, 0.4392], ["C", 0.6667, 0.1667, 0.4392], ["C", 0.8333, 0.5, 0.4392], ["C", 0.0, 0.8333, 0.4392], ["C", 0.0, 0.3333, 0.4392], ["Si", 0.1667, 0.6667, 0.4011], ["Si", 0.3333, 0.0, 0.4011], ["Si", 0.1667, 0.1667, 0.4011], ["Si", 0.3333, 0.5, 0.4011], ["Si", 0.5, 0.8333, 0.4011], ["Si", 0.5, 0.3333, 0.4011], ["Si", 0.6667, 0.6667, 0.4011], ["Si", 0.8333, 0.0, 0.4011], ["Si", 0.6667, 0.1667, 0.4011], ["Si", 0.8333, 0.5, 0.4011], ["Si", 0.0, 0.8333, 0.4011], ["Si", 0.0, 0.3333, 0.4011], ["C", 1.0, 0.5, 0.3885], ["C", 0.1667, 0.8333, 0.3885], ["C", 0.0, 0.0, 0.3885], ["C", 0.1667, 0.3333, 0.3885], ["C", 0.3333, 0.6667, 0.3885], ["C", 0.3333, 0.1667, 0.3885], ["C", 0.5, 0.5, 0.3885], ["C", 0.6667, 0.8333, 0.3885], ["C", 0.5, 1.0, 0.3885], ["C", 0.6667, 0.3333, 0.3885], ["C", 0.8333, 0.6667, 0.3885], ["C", 0.8333, 0.1667, 0.3885], ["Si", 1.0, 0.5, 0.3502], ["Si", 0.1667, 0.8333, 0.3502], ["Si", 0.0, 0.0, 0.3502], ["Si", 0.1667, 0.3333, 0.3502], ["Si", 0.3333, 0.6667, 0.3502], ["Si", 0.3333, 0.1667, 0.3502], ["Si", 0.5, 0.5, 0.3502], ["Si", 0.6667, 0.8333, 0.3502], ["Si", 0.5, 1.0, 0.3502], ["Si", 0.6667, 0.3333, 0.3502], ["Si", 0.8333, 0.6667, 0.3502], ["Si", 0.8333, 0.1667, 0.3502], ["C", 0.1667, 0.6667, 0.3375], ["C", 0.3333, 0.0, 0.3375], ["C", 0.1667, 0.1667, 0.3375], ["C", 0.3333, 0.5, 0.3375], ["C", 0.5, 0.8333, 0.3375], ["C", 0.5, 0.3333, 0.3375], ["C", 0.6667, 0.6667, 0.3375], ["C", 0.8333, 0.0, 0.3375], ["C", 0.6667, 0.1667, 0.3375], ["C", 0.8333, 0.5, 0.3375], ["C", 0.0, 0.8333, 0.3375], ["C", 0.0, 0.3333, 0.3375], ["H", 0.1667, 0.6667, 0.3159], ["H", 0.3333, 0.0, 0.3159], ["H", 0.1667, 0.1667, 0.3159], ["H", 0.3333, 0.5, 0.3159], ["H", 0.5, 0.8333, 0.3159], ["H", 0.5, 0.3333, 0.3159], ["H", 0.6667, 0.6667, 0.3159], ["H", 0.8333, 0.0, 0.3159], ["H", 0.6667, 0.1667, 0.3159], ["H", 0.8333, 0.5, 0.3159], ["H", 0.0, 0.8333, 0.3159], ["H", 0.0, 0.3333, 0.3159], ["Si", 0.0046, 0.4988, 0.9984], ["Si", 0.1642, 0.8323, 0.0004], ["Si", 0.9985, 0.0051, 0.9987], ["Si", 0.1671, 0.3319, 0.0102], ["Si", 0.332, 0.6644, 0.0009], ["Si", 0.3366, 0.169, 0.9994], ["Si", 0.5009, 0.4957, 0.9993], ["Si", 0.6625, 0.8293, 0.9991], ["Si", 0.4947, 0.9944, 0.0012], ["Si", 0.6629, 0.3288, 0.9978], ["Si", 0.8312, 0.6688, 0.9983], ["Si", 0.8288, 0.1617, 0.9979], ["C", 0.166, 0.6659, 0.0129], ["C", 0.3305, 0.9994, 0.0128], ["C", 0.168, 0.1654, 0.0136], ["C", 0.335, 0.4999, 0.0132], ["C", 0.4982, 0.83, 0.0133], ["C", 0.501, 0.3323, 0.013], ["C", 0.6651, 0.6645, 0.0123], ["C", 0.8298, 0.9977, 0.0119], ["C", 0.6642, 0.1634, 0.0117], ["C", 0.8344, 0.4997, 0.0103], ["C", 0.9984, 0.8351, 0.0114], ["C", 0.9974, 0.3296, 0.0127], ["Si", 0.1662, 0.667, 0.0507], ["Si", 0.3332, 0.0003, 0.0507], ["Si", 0.1669, 0.1653, 0.0519], ["Si", 0.335, 0.5011, 0.0519], ["Si", 0.5, 0.8331, 0.0509], ["Si", 0.5011, 0.3332, 0.0505], ["Si", 0.667, 0.6661, 0.0503], ["Si", 0.8318, 0.9989, 0.0501], ["Si", 0.6659, 0.1656, 0.0501], ["Si", 0.8334, 0.5005, 0.0495], ["Si", 0.9989, 0.8332, 0.0501], ["Si", 0.998, 0.3322, 0.0516], ["C", 0.1667, 0.5, 0.0635], ["C", 0.3333, 0.8333, 0.0635], ["C", 0.1667, 1.0, 0.0635], ["C", 0.3333, 0.3333, 0.0635], ["C", 0.5, 0.6667, 0.0635], ["C", 0.5, 0.1667, 0.0635], ["C", 0.6667, 0.5, 0.0635], ["C", 0.8333, 0.8333, 0.0635], ["C", 0.6667, 1.0, 0.0635], ["C", 0.8333, 0.3333, 0.0635], ["C", 0.0, 0.6667, 0.0635], ["C", 0.0, 0.1667, 0.0635], ["Si", 0.1667, 0.5, 0.1018], ["Si", 0.3333, 0.8333, 0.1018], ["Si", 0.1667, 1.0, 0.1018], ["Si", 0.3333, 0.3333, 0.1018], ["Si", 0.5, 0.6667, 0.1018], ["Si", 0.5, 0.1667, 0.1018], ["Si", 0.6667, 0.5, 0.1018], ["Si", 0.8333, 0.8333, 0.1018], ["Si", 0.6667, 1.0, 0.1018], ["Si", 0.8333, 0.3333, 0.1018], ["Si", 0.0, 0.6667, 0.1018], ["Si", 0.0, 0.1667, 0.1018], ["C", 0.1667, 0.6667, 0.1145], ["C", 0.3333, 0.0, 0.1145], ["C", 0.1667, 0.1667, 0.1145], ["C", 0.3333, 0.5, 0.1145], ["C", 0.5, 0.8333, 0.1145], ["C", 0.5, 0.3333, 0.1145], ["C", 0.6667, 0.6667, 0.1145], ["C", 0.8333, 0.0, 0.1145], ["C", 0.6667, 0.1667, 0.1145], ["C", 0.8333, 0.5, 0.1145], ["C", 0.0, 0.8333, 0.1145], ["C", 0.0, 0.3333, 0.1145], ["Si", 0.1667, 0.6667, 0.1526], ["Si", 0.3333, 0.0, 0.1526], ["Si", 0.1667, 0.1667, 0.1526], ["Si", 0.3333, 0.5, 0.1526], ["Si", 0.5, 0.8333, 0.1526], ["Si", 0.5, 0.3333, 0.1526], ["Si", 0.6667, 0.6667, 0.1526], ["Si", 0.8333, 0.0, 0.1526], ["Si", 0.6667, 0.1667, 0.1526], ["Si", 0.8333, 0.5, 0.1526], ["Si", 0.0, 0.8333, 0.1526], ["Si", 0.0, 0.3333, 0.1526], ["C", 1.0, 0.5, 0.1652], ["C", 0.1667, 0.8333, 0.1652], ["C", 0.0, 0.0, 0.1652], ["C", 0.1667, 0.3333, 0.1652], ["C", 0.3333, 0.6667, 0.1652], ["C", 0.3333, 0.1667, 0.1652], ["C", 0.5, 0.5, 0.1652], ["C", 0.6667, 0.8333, 0.1652], ["C", 0.5, 1.0, 0.1652], ["C", 0.6667, 0.3333, 0.1652], ["C", 0.8333, 0.6667, 0.1652], ["C", 0.8333, 0.1667, 0.1652], ["Si", 1.0, 0.5, 0.2035], ["Si", 0.1667, 0.8333, 0.2035], ["Si", 0.0, 0.0, 0.2035], ["Si", 0.1667, 0.3333, 0.2035], ["Si", 0.3333, 0.6667, 0.2035], ["Si", 0.3333, 0.1667, 0.2035], ["Si", 0.5, 0.5, 0.2035], ["Si", 0.6667, 0.8333, 0.2035], ["Si", 0.5, 1.0, 0.2035], ["Si", 0.6667, 0.3333, 0.2035], ["Si", 0.8333, 0.6667, 0.2035], ["Si", 0.8333, 0.1667, 0.2035], ["C", 0.1667, 0.6667, 0.2162], ["C", 0.3333, 0.0, 0.2162], ["C", 0.1667, 0.1667, 0.2162], ["C", 0.3333, 0.5, 0.2162], ["C", 0.5, 0.8333, 0.2162], ["C", 0.5, 0.3333, 0.2162], ["C", 0.6667, 0.6667, 0.2162], ["C", 0.8333, 0.0, 0.2162], ["C", 0.6667, 0.1667, 0.2162], ["C", 0.8333, 0.5, 0.2162], ["C", 0.0, 0.8333, 0.2162], ["C", 0.0, 0.3333, 0.2162], ["H", 0.1667, 0.6667, 0.2379], ["H", 0.3333, 0.0, 0.2379], ["H", 0.1667, 0.1667, 0.2379], ["H", 0.3333, 0.5, 0.2379], ["H", 0.5, 0.8333, 0.2379], ["H", 0.5, 0.3333, 0.2379], ["H", 0.6667, 0.6667, 0.2379], ["H", 0.8333, 0.0, 0.2379], ["H", 0.6667, 0.1667, 0.2379], ["H", 0.8333, 0.5, 0.2379], ["H", 0.0, 0.8333, 0.2379], ["H", 0.0, 0.3333, 0.2379], ["N", 0.7757, 0.6861, 0.796], ["Ti", 0.6574, 0.4986, 0.7675], ["O", 0.9303, 0.5184, 0.6523], ["O", 0.0277, 0.4254, 0.811], ["Ti", 0.5265, 0.1834, 0.8794], ["O", 0.6984, 0.18, 0.8068], ["Sr", 0.0975, 0.6923, 0.8023], ["O", 0.0682, 0.937, 0.7834], ["O", 0.0032, 0.4799, 0.5885], ["O", 0.941, 0.0088, 0.8309], ["O", 0.5053, 0.2121, 0.9158], ["O", 0.8453, 0.6703, 0.5888], ["Sr", 0.4175, 0.4363, 0.8817], ["O", 0.2911, 0.6636, 0.6577], ["O", 0.6875, 0.2548, 0.6442], ["Sr", 0.5523, 0.4937, 0.6968], ["Ti", 0.371, 0.8943, 0.7593], ["O", 0.9617, 0.2884, 0.6811], ["Sr", 0.2333, 0.1154, 0.8261], ["Sr", 0.0923, 0.7782, 0.7135], ["O", 0.4931, 0.0513, 0.5858], ["O", 0.6842, 0.6532, 0.6532], ["O", 0.731, 0.3922, 0.6974], ["Sr", 0.0503, 0.9067, 0.9329], ["O", 0.8293, 0.6829, 0.9647], ["Sr", 0.8674, 0.8696, 0.6166], ["O", 0.1625, 0.3186, 0.5854], ["Ti", 0.8644, 0.8092, 0.8268], ["Sr", 0.2717, 0.1578, 0.6063], ["N", 0.3016, 0.6773, 0.831], ["N", 0.786, 0.8248, 0.9151], ["O", 0.1685, 0.8264, 0.9667], ["N", 0.6368, 0.3029, 0.7513], ["Sr", 0.82, 0.3515, 0.8447], ["O", 0.4793, 0.7993, 0.7571], ["Sr", 0.181, 0.7363, 0.8773], ["O", 0.3528, 0.8323, 0.917], ["O", 0.4706, 0.967, 0.9681], ["Ti", 0.8948, 0.8052, 0.7678], ["N", 0.5433, 0.3681, 0.7959], ["O", 0.1907, 0.7316, 0.7569], ["N", 0.1232, 0.3864, 0.6378], ["Sr", 0.6526, 0.0473, 0.6174], ["O", 0.4252, 0.2284, 0.6983], ["Sr", 0.2568, 0.5239, 0.741], ["O", 0.1222, 0.0359, 0.7119], ["Ti", 0.1745, 0.4819, 0.8368], ["O", 0.071, 0.4716, 0.867], ["Ti", 0.8202, 0.3517, 0.6696], ["Ti", 0.1749, 0.5004, 0.6762], ["Sr", 0.4901, 0.956, 0.8311], ["O", 0.1178, 0.569, 0.7058], ["O", 0.8377, 0.1743, 0.9654], ["O", 0.2822, 0.3801, 0.8373], ["Ti", 0.2477, 0.0905, 0.6837], ["O", 0.0173, 0.0401, 0.9671], ["O", 0.9945, 0.6888, 0.9078], ["Sr", 0.7872, 0.6329, 0.8826], ["O", 0.8664, 0.638, 0.7479], ["O", 0.3356, 0.1779, 0.9671], ["Sr", 0.2667, 0.1341, 0.7518], ["O", 0.3261, 0.6689, 0.589], ["O", 0.674, 0.1182, 0.7066], ["O", 0.7006, 0.7448, 0.8483], ["N", 0.661, 0.1223, 0.876], ["O", 0.2456, 0.9311, 0.6731], ["Sr", 0.4474, 0.8743, 0.6871], ["Sr", 0.6374, 0.0988, 0.9341], ["O", 0.3631, 0.053, 0.8585], ["Ti", 0.5687, 0.2118, 0.7865], ["O", 0.0233, 0.4873, 0.9663], ["O", 0.6117, 0.3711, 0.8659], ["O", 0.9813, 0.7512, 0.8428], ["Ti", 0.5648, 0.1891, 0.7183], ["O", 0.1886, 0.1597, 0.6538], ["Sr", 0.9149, 0.1665, 0.7909], ["O", 0.0321, 0.0228, 0.5857], ["Sr", 0.0949, 0.2916, 0.9492], ["O", 0.2936, 0.4552, 0.6937], ["Sr", 0.4546, 0.6224, 0.6221], ["N", 0.8038, 0.9027, 0.7548], ["O", 0.1772, 0.8627, 0.5881], ["Sr", 0.1469, 0.6828, 0.6204], ["N", 0.3925, 0.0256, 0.7887], ["Ti", 0.0297, 0.198, 0.6553], ["O", 0.0317, 0.2906, 0.7499], ["O", 0.6526, 0.3186, 0.9653], ["Sr", 0.791, 0.9749, 0.8743], ["Sr", 0.9011, 0.4206, 0.7352], ["O", 0.6498, 0.8172, 0.9664], ["O", 0.6659, 0.839, 0.5895], ["Sr", 0.8509, 0.4971, 0.9385], ["Ti", 0.4442, 0.3249, 0.9394], ["O", 0.8934, 0.9846, 0.6697], ["Ti", 0.3189, 0.8066, 0.9511], ["N", 0.2935, 0.3066, 0.921], ["N", 0.4939, 0.4353, 0.5908], ["Ti", 0.6845, 0.7001, 0.9412], ["O", 0.6081, 0.522, 0.9203], ["N", 0.5404, 0.5563, 0.7504], ["O", 0.8343, 0.1958, 0.5849], ["N", 0.3917, 0.0021, 0.729], ["Sr", 0.8992, 0.0855, 0.7167], ["Sr", 0.7154, 0.4758, 0.6201], ["Ti", 0.7103, 0.8196, 0.6706], ["O", 0.5973, 0.8613, 0.6503], ["O", 0.9229, 0.1337, 0.6253], ["O", 0.4934, 0.4907, 0.9669], ["Ti", 0.619, 0.7634, 0.7424], ["Sr", 0.5048, 0.5798, 0.8139], ["O", 0.3294, 0.6585, 0.9676], ["Ti", 0.0199, 0.3199, 0.6059], ["N", 0.624, 0.7751, 0.7046]]}, "definitions": "The barrier for holes is the channel's valence edge less the insulator's, and that for electrons is the insulator's conduction edge less the channel's. By our own rule, the glass's valence edge passes over one filled level for every 20 anions, which in oxides usually puts it 0.2 to 0.7 eV under the highest, and with nitrogen can put it further. Its conduction edge passes over up to as many empty levels that are spread over fewer than ten atoms.", "run_times": ["r²SCAN and HSE06 on the channel's crystal (8 atoms): 8 s on 16 vCPUs (Intel Xeon).", "melt, quench and vibrations of the glass with PET-MAD, 6 runs (102 atoms): 1,226 to 2,129 s each on 4 vCPUs (AMD EPYC, Intel Xeon).", "r²SCAN relaxation of the glass in the DFT code, 6 runs (102 atoms): 245 to 1,221 s each on 16 vCPUs (Intel Xeon).", "levels of the glass in the DFT code, once with HSE06 and twice with dielectric-dependent PBE0, 6 runs (102 atoms): 461 to 1,799 s each on 16 vCPUs (Intel Xeon).", "melt and quench of the insulator on the channel with PET-MAD, 10 runs (281 atoms): 796 to 1,442 s each on 16 vCPUs (AMD EPYC, Intel Xeon).", "r²SCAN relaxation of the stack in the DFT code, 10 runs (377 atoms): 291 to 972 s each on 16 vCPUs (Intel Xeon)."]}